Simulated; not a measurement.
{"formula": "ZrTiPd", "space_group": "Amm2", "property": "Bader charges", "method": {"name": "r²SCAN, with Bader's analysis of the density", "program": "our DFT code", "known_error": "In our tests on over 100 crystals, our DFT code's and VASP's mean charges of an element differed by 0.01 e in the median, and by about 0.3 e at most, in perchlorates, where our DFT code's match a calculation with all the electrons."}, "notes": ["Sites are numbered by element in the order of the structure's list, and are given only where an element's atoms differ by 0.05 e or more.", "A Bader charge is not an oxidation state: in a salt it's usually smaller, and in an alloy it also counts how the atoms share the space.", "Our own script averages the atoms' charges, and gives any maximum of the density on a bond between two like atoms of a non-metal or metalloid to those atoms.", "Electrons between the atoms, as in an electride, count as an atom's unless the density has a maximum there."], "caution": "The crystal's structure or ground state is in some doubt; see the notes after the results.", "values": {"mean_charges_e": {"Zr": 1.1, "Ti": 0.43, "Pd": -1.53}, "charges_of_unlike_sites_e": {"Ti1": 0.11, "Ti2": 1.13, "Ti3": 0.24, "Pd1": -1.77, "Pd2": -1.28}, "mean_basin_volumes_Å3": {"Zr": 17.3, "Ti": 14.6, "Pd": 22.4}}, "structure": {"cell": {"a": 8.597, "b": 5.466, "c": 9.233}, "sites": [["Zr", "4c", 0.1932, 0, 0], ["Zr", "4c", 0.3112, 0, 0.3353], ["Ti", "2a", 0, 0, 0.4885], ["Ti", "2b", 0.5, 0, 0.8059], ["Ti", "4d", 0, 0.2432, 0.2522], ["Pd", "4c", 0.2453, 0, 0.6633], ["Pd", "4e", 0.5, 0.2432, 0.0557]], "relaxed_in": "r²SCAN", "starting_structure": "a calculated one from the Materials Project"}, "ground_state": {"method": "r²SCAN", "program": "our DFT code", "energy_above_hull_meV_per_atom": 49, "magnetic_order": "ferromagnetic", "kind_of_order_is_decided_in_this_method": false}, "notes_on_the_results": {"notes": ["The remaining notes are on the crystal's structure and ground state.", "The magnetic order is undecided, since the lowest states are too close to rank with confidence. DFT often gives a metal weak moments that the real one lacks, so this one's may not be real."]}, "run_times": {"this_property": ["Our DFT code, r²SCAN single point with Bader charges (12 atoms, 486 k-points, spin-polarised): 2.5 min on 16 vCPUs (Intel Xeon)."]}}